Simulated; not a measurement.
{"molecule": "Hf(MeCp)(NMe2)", "what": "How (dimethylamido)(methylcyclopentadienyl)hafnium ionises, takes up an electron and breaks into ions, in the gas", "formula": "C8H13HfN", "ligands": {"MeCp": "methylcyclopentadienyl", "NMe2": "dimethylamido"}, "about": "Each species is calculated as one molecule in vacuum, in its lowest form found. Molecules are chosen to fill series, and some have never been made.", "series": ["The ions of Hf(NMe2)X, in the gas", "The ions of Hf(MeCp)X, in the gas", "The ions of Hf(MeCp)₂₋ₙ(NMe2)ₙ, in the gas", "The ions of Hf(MeCp)(NMe2)ₙ, in the gas", "Ions by the loss of X from Hf(NMe2)X, in the gas", "Ions by the loss of MeCp from Hf(MeCp)X, in the gas", "Ions by the loss of MeCp from Hf(MeCp)(NMe2)ₙ, in the gas", "Ions by the loss of NMe2 from Hf(NMe2)X, in the gas", "Ions by the loss of X from Hf(MeCp)X, in the gas", "Ions by the loss of NMe2 from Hf(MeCp)(NMe2)ₙ, in the gas"], "method": {"program": "PySCF 2.15.1, with density fitting. Our own code converges most of its orbitals, by direct minimisation, moves the atoms, and does some of its sums in a faster order.", "structures": "Relaxed in ωB97X-D3(BJ) and def2-TZVP (def2-SVP on C and H past 12 atoms), with core potentials beyond Kr, and with diffuse s and p functions for an anion. Differences of its forces gave the harmonic vibrations. Hirshfeld's charges and spins rest on spherical, spin-restricted Hartree–Fock atoms in their ground configurations, with fractional fillings.", "search": "A neutral's shapes, conformers and spins were searched with the learned potential OrbMol-v2, and then with DFT. Each ion was relaxed in its likely spins, first in def2-SVP, from the neutral's structure, from forms that the potential proposed and, with up to 8 atoms, from stretched and bent ones. NMe2⁺ also started with a hydrogen moved on to the radical's N, O or S. An ion is given in the lowest form that any start reached, even if its bonds changed. Other isomers weren't searched for, and may lie lower.", "energies": "Differences of single points on those structures, with all electrons and scalar relativity (X2C), in x2c-TZVPPall with diffuse s, p and d functions (on H, x2c-TZVPall with a diffuse s). Each electronic state is the lowest found in ωB97X-D3(BJ), and the other methods start from it. Open shells are unrestricted, and so is a singlet where that was found to lower it. The main method is ωB97M-V, whose VV10 term is added after convergence, and B2GP-PLYP is a double hybrid. Each species has the spin that is lowest in ωB97M-V, unless all three other functionals put another lower. PBE0, and r²SCAN more so, tend to spread a hole or an extra electron too widely, which makes such ions too stable. An anion counts only if it holds its electron, in ωB97M-V and at its own structure, since the energy of one that doesn't depends on the basis.", "shared_terms": "Every method's value includes the same spin–orbit shift, from two-component X2C with Boettger's screening, in a split-valence basis, with 30% exact and 70% non-collinear Slater exchange, whose spin part is scaled where a transition metal's spin would otherwise change. In tests that scaling itself lowered a state by up to 0.14 eV (2% of an ionisation energy), and which states had it isn't recorded. The shift can also miss much of a degenerate level's lowering, which matters most in small radicals of heavy metals. Adiabatic values and thresholds are for 0 K, with the same unscaled zero-point energies. Vertical ones have none. An affinity is positive where the anion lies below the neutral.", "neutrals_whose_search_was_refined_in_PBE0-D3(BJ)_in_dft": ["Hf(NMe2)", "MeCp", "NMe2"]}, "checks_against_measurements": ["On 24 measured vertical ionisation energies of transition metals' compounds (d⁰ and d¹⁰ halides and oxides, metallocenes and two carbonyls), ωB97M-V is off by a mean of 0.22 eV (2.3%), which passes the limit of 5% that was set beforehand, as do its trends. It had no case like this one, so this counts as unchecked.", "On 23 measured adiabatic ionisation energies of transition metals' compounds (small oxides, carbonyls, Cp compounds and three monofluorides), ωB97M-V is off by a mean of 0.22 eV (2.9%), which passes the limit of 5% that was set beforehand, as do its trends. It had no case like this one, so this counts as unchecked.", "On 36 measured adiabatic electron affinities of transition metals' compounds (mostly oxides and carbonyls, with only two halides), ωB97M-V is off by a mean of 0.20 eV (9.8%), which passes the limit of 12% that was set beforehand, as do its trends. It had no case like this one, so this counts as unchecked.", "On 14 measured vertical detachment energies (two thirds of them of metal halides' closed-shell anions), ωB97M-V is off by a mean of 0.13 eV (2.7%), but that is too few to judge. It gave no value for 1 more. Its mean signed error is -2.0%, and its largest is 0.22 eV. Its differences between related molecules are 17% off, and 5 of the 5 that are clearly not zero have the right sign. The other methods' mean errors are PBE0-D3(BJ) 11.1% on 14, r²SCAN-D4 15.0% on 14, B2GP-PLYP-D3(BJ) 5.4% on 14, CCSD(T) 1.2% on 14.", "On 16 measured thresholds of dissociative ionisation (of halomethanes, three hydrides and three carbonyls), ωB97M-V is off by a mean of 0.25 eV (2.1%), which passes the limit of 3% that was set beforehand, as do its trends. It had no case like this one, so this counts as unchecked.", "Vertical affinities and the other thresholds have no check of their own."], "check_of_the_search": "120 of these molecules, of up to 25 atoms, were drawn at random and calculated again from other starts, with twice the search. Of 63 main-group ones, 59 kept their ionisation energies and adiabatic affinity within 0.05 eV (about 0.5% of an ionisation energy), and in 1 a value changed by over 0.2 eV or only one search found the ion. Of 57 with a transition metal, 54 kept their ionisation energies and adiabatic affinity within 0.05 eV (about 0.5% of an ionisation energy), and in none a value changed by over 0.2 eV or only one search found the ion.", "check_in_a_second_code": "Psi4 1.11 repeated ωB97M-V's single points for 56 small molecules drawn at random, from its own first guess and with no search for the electronic state. Of 99 adiabatic ionisation energies and affinities, 88 agree within 0.02 eV (about 0.2% of an ionisation energy, or 1% of an affinity), and 9 differ by over 0.1 eV. In 8 of those Psi4's total energies are the higher, as they would be if it stopped in a higher state. The median difference is 0.3 meV. ", "doubts": ["Some of these results are doubtful; see the notes after them."], "ionisation": {"vertical_ionisation_energy": {"eV": {"ωB97M-V": 6.04, "PBE0-D3(BJ)": 5.94, "r²SCAN-D4": 6.05, "B2GP-PLYP-D3(BJ)": 5.87}, "agreement": "They agree on its sign, and span 0.18 eV (3% of ωB97M-V's).", "of_which_eV": {"spin–orbit": 0.07}}, "adiabatic_ionisation_energy": {"the_ion_is": "rearranged", "eV": {"ωB97M-V": 5.46, "PBE0-D3(BJ)": 5.26, "r²SCAN-D4": 5.25, "B2GP-PLYP-D3(BJ)": 5.28}, "agreement": "They agree on its sign, and span 0.21 eV (4% of ωB97M-V's).", "of_which_eV": {"zero-point": 0.05, "spin–orbit": 0.03}}, "the_ion's_relaxation_from_the_neutral's_structure_in_ωB97M-V_eV": -0.59, "the_orbital_that_is_emptied_in_ωB97M-V": {"percent_on": {"Hf 6s": 50, "Hf 5d": 44}, "rms_radius_Å": 1.9, "note": "One of the two states is a broken-symmetry singlet, which can make this orbital too local.", "without_that_electron_it_is_a": "doublet"}, "notes": ["Hf(MeCp)(NMe2)⁺ has 1 new Hf–C contact at a bonding distance (2.58 Å) and 1 new Hf–H contact at a bonding distance (2.30 Å).", "A spectrum is unlikely to show the adiabatic value, since that form is so unlike the neutral, and a barrier may lie between them.", "In the search's def2-SVP, the lowest form with the neutral's bonds is a doublet 0.2 eV higher, which may not be a minimum."]}, "attachment": {"vertical_electron_affinity": {"eV": {"ωB97M-V": 0.2, "PBE0-D3(BJ)": 0.27, "r²SCAN-D4": 0.31, "B2GP-PLYP-D3(BJ)": 0.24}, "agreement": "They agree on its sign, and span 0.11 eV (55% of ωB97M-V's).", "of_which_eV": {"spin–orbit": 0.01}}, "adiabatic_electron_affinity": {"eV": {"ωB97M-V": 0.26, "PBE0-D3(BJ)": 0.32, "r²SCAN-D4": 0.37, "B2GP-PLYP-D3(BJ)": 0.33}, "agreement": "They agree on its sign, and span 0.11 eV (42% of ωB97M-V's).", "of_which_eV": {"zero-point": 0.08, "spin–orbit": -0.02}}, "anion's_vertical_detachment_energy": {"eV": {"ωB97M-V": 0.29, "PBE0-D3(BJ)": 0.33, "r²SCAN-D4": 0.36, "B2GP-PLYP-D3(BJ)": 0.35}, "agreement": "They agree on its sign, and span 0.07 eV (24% of ωB97M-V's).", "of_which_eV": {"spin–orbit": -0.01}}, "the_ion's_relaxation_from_the_neutral's_structure_in_ωB97M-V_eV": -0.02, "the_extra_electron's_orbital_in_the_relaxed_anion_in_ωB97M-V": {"percent_on": {"Hf 5d": 76, "C 2p": 13, "Hf 6s": 6}, "rms_radius_Å": 1.9, "note": "One of the two states is a broken-symmetry singlet, which can make this orbital too local.", "without_that_electron_it_is_a": "singlet"}}, "breaking": {"a_threshold_is": "The least energy that an electron has to bring, for two parts at rest in their lowest forms. An ion can appear later than that, since no barrier or rate of breaking is calculated, and attachment happens only at the molecule's resonances, which aren't calculated either. A negative threshold means that the step gives out energy. To break a bond into neutrals or an ion pair, an electron usually has to excite the molecule first, which can take several eV more than the energy given. Only the breaks that are listed were calculated, and another, such as one within a ligand or the loss of H2 or HX, may need less.", "breaks": [{"parts": [{"species": "Hf(NMe2)", "name": "(dimethylamido)hafnium", "spins": {"Hf(NMe2)": "doublet", "Hf(NMe2)⁺": "singlet"}, "in_ωB97M-V_eV": {"adiabatic ionisation energy": 5.9}, "notes": ["The lowest form found of Hf(NMe2)⁻ doesn't hold its electron in ωB97M-V."]}, {"species": "MeCp", "name": "methylcyclopentadienyl radical", "spins": {"MeCp": "doublet", "MeCp⁺": "triplet", "MeCp⁻": "singlet"}, "in_ωB97M-V_eV": {"adiabatic ionisation energy": 8.0, "adiabatic electron affinity": 1.6}}], "thresholds": [{"bond dissociation energy at 0 K": "Hf(MeCp)(NMe2) → Hf(NMe2) + MeCp", "eV": {"ωB97M-V": 4.13, "PBE0-D3(BJ)": 4.1, "r²SCAN-D4": 4.09, "B2GP-PLYP-D3(BJ)": 4.21}, "agreement": "They agree on its sign, and span 0.12 eV (3% of ωB97M-V's).", "of_which_eV": {"zero-point": -0.12, "spin–orbit": -0.08}}, {"dissociative ionisation": "e⁻ + Hf(MeCp)(NMe2) → Hf(NMe2)⁺ + MeCp + 2 e⁻", "eV": {"ωB97M-V": 10.03, "PBE0-D3(BJ)": 10.0, "r²SCAN-D4": 9.97, "B2GP-PLYP-D3(BJ)": 10.02}, "agreement": "They agree on its sign, and span 0.06 eV (1% of ωB97M-V's).", "of_which_eV": {"zero-point": -0.1, "spin–orbit": 0.03}, "dissociation_energy_of_Hf(MeCp)(NMe2)⁺_into_these_in_ωB97M-V_eV": 4.57}, {"dissociative ionisation": "e⁻ + Hf(MeCp)(NMe2) → Hf(NMe2) + MeCp⁺ + 2 e⁻", "eV": {"ωB97M-V": 12.13, "PBE0-D3(BJ)": 12.0, "r²SCAN-D4": 11.94, "B2GP-PLYP-D3(BJ)": 12.09}, "agreement": "They agree on its sign, and span 0.19 eV (2% of ωB97M-V's).", "of_which_eV": {"zero-point": -0.09, "spin–orbit": -0.08}, "dissociation_energy_of_Hf(MeCp)(NMe2)⁺_into_these_in_ωB97M-V_eV": 6.67}, {"dissociative attachment": "e⁻ + Hf(MeCp)(NMe2) → Hf(NMe2) + MeCp⁻", "eV": {"ωB97M-V": 2.53, "PBE0-D3(BJ)": 2.55, "r²SCAN-D4": 2.59, "B2GP-PLYP-D3(BJ)": 2.56}, "agreement": "They agree on its sign, and span 0.06 eV (2% of ωB97M-V's).", "of_which_eV": {"zero-point": -0.14, "spin–orbit": -0.08}, "dissociation_energy_of_Hf(MeCp)(NMe2)⁻_into_these_in_ωB97M-V_eV": 2.79}, {"ion pair": "e⁻ + Hf(MeCp)(NMe2) → Hf(NMe2)⁺ + MeCp⁻ + e⁻", "eV": {"ωB97M-V": 8.43, "PBE0-D3(BJ)": 8.45, "r²SCAN-D4": 8.47, "B2GP-PLYP-D3(BJ)": 8.36}, "agreement": "They agree on its sign, and span 0.11 eV (1% of ωB97M-V's).", "of_which_eV": {"zero-point": -0.12, "spin–orbit": 0.03}}]}, {"parts": [{"species": "Hf(MeCp)", "name": "(methylcyclopentadienyl)hafnium", "spins": {"Hf(MeCp)": "doublet", "Hf(MeCp)⁺": "singlet", "Hf(MeCp)⁻": "triplet"}, "in_ωB97M-V_eV": {"adiabatic ionisation energy": 5.87, "adiabatic electron affinity": 0.2}}, {"species": "NMe2", "name": "dimethylaminyl radical", "spins": {"NMe2": "doublet", "NMe2⁺": "singlet", "NMe2⁻": "singlet"}, "in_ωB97M-V_eV": {"adiabatic ionisation energy, to NMe2⁺ (rearranged)": 5.76, "adiabatic electron affinity": 0.47}, "notes": ["NMe2⁺ has 1 stretched or broken C–H bond (1.97 Å) and 1 new N–H contact at a bonding distance (1.02 Å).", "In the search's def2-SVP, the lowest form with the neutral's bonds is a triplet 3.2 eV higher, which may not be a minimum."]}], "thresholds": [{"bond dissociation energy at 0 K": "Hf(MeCp)(NMe2) → Hf(MeCp) + NMe2", "eV": {"ωB97M-V": 3.86, "PBE0-D3(BJ)": 3.77, "r²SCAN-D4": 3.75, "B2GP-PLYP-D3(BJ)": 3.98}, "agreement": "They agree on its sign, and span 0.23 eV (6% of ωB97M-V's).", "of_which_eV": {"zero-point": -0.11, "spin–orbit": -0.05}}, {"dissociative ionisation": "e⁻ + Hf(MeCp)(NMe2) → Hf(MeCp)⁺ + NMe2 + 2 e⁻", "eV": {"ωB97M-V": 9.73, "PBE0-D3(BJ)": 9.56, "r²SCAN-D4": 9.53, "B2GP-PLYP-D3(BJ)": 9.8}, "agreement": "They agree on its sign, and span 0.27 eV (3% of ωB97M-V's).", "of_which_eV": {"zero-point": -0.09, "spin–orbit": 0.02}, "dissociation_energy_of_Hf(MeCp)(NMe2)⁺_into_these_in_ωB97M-V_eV": 4.27}, {"dissociative ionisation": "e⁻ + Hf(MeCp)(NMe2) → Hf(MeCp) + NMe2⁺ (rearranged) + 2 e⁻", "eV": {"ωB97M-V": 9.61, "PBE0-D3(BJ)": 9.65, "r²SCAN-D4": 9.74, "B2GP-PLYP-D3(BJ)": 9.71}, "agreement": "They agree on its sign, and span 0.13 eV (1% of ωB97M-V's).", "of_which_eV": {"zero-point": 0.04, "spin–orbit": -0.05}, "dissociation_energy_of_Hf(MeCp)(NMe2)⁺_into_these_in_ωB97M-V_eV": 4.16}, {"dissociative attachment": "e⁻ + Hf(MeCp)(NMe2) → Hf(MeCp)⁻ + NMe2", "eV": {"ωB97M-V": 3.65, "PBE0-D3(BJ)": 3.3, "r²SCAN-D4": 3.23, "B2GP-PLYP-D3(BJ)": 3.7}, "agreement": "They agree on its sign, and span 0.47 eV (13% of ωB97M-V's).", "of_which_eV": {"zero-point": -0.17, "spin–orbit": 0.01}, "dissociation_energy_of_Hf(MeCp)(NMe2)⁻_into_these_in_ωB97M-V_eV": 3.92}, {"dissociative attachment": "e⁻ + Hf(MeCp)(NMe2) → Hf(MeCp) + NMe2⁻", "eV": {"ωB97M-V": 3.39, "PBE0-D3(BJ)": 3.37, "r²SCAN-D4": 3.34, "B2GP-PLYP-D3(BJ)": 3.51}, "agreement": "They agree on its sign, and span 0.17 eV (5% of ωB97M-V's).", "of_which_eV": {"zero-point": -0.19, "spin–orbit": -0.05}, "dissociation_energy_of_Hf(MeCp)(NMe2)⁻_into_these_in_ωB97M-V_eV": 3.65}, {"ion pair": "e⁻ + Hf(MeCp)(NMe2) → Hf(MeCp)⁺ + NMe2⁻ + e⁻", "eV": {"ωB97M-V": 9.26, "PBE0-D3(BJ)": 9.16, "r²SCAN-D4": 9.13, "B2GP-PLYP-D3(BJ)": 9.34}, "agreement": "They agree on its sign, and span 0.21 eV (2% of ωB97M-V's).", "of_which_eV": {"zero-point": -0.16, "spin–orbit": 0.02}}]}], "notes": ["In ωB97M-V the lowest dissociative ionisation here is e⁻ + Hf(MeCp)(NMe2) → Hf(MeCp) + NMe2⁺ (rearranged) + 2 e⁻, at 9.61 eV. Another is lower in PBE0-D3(BJ) and r²SCAN-D4.", "Of the thresholds given, the lowest whose ion keeps its own bonds is e⁻ + Hf(MeCp)(NMe2) → Hf(MeCp)⁺ + NMe2 + 2 e⁻, at 9.73 eV.", "In ωB97M-V the lowest dissociative attachment here is e⁻ + Hf(MeCp)(NMe2) → Hf(NMe2) + MeCp⁻, at 2.53 eV. It's the lowest in the other methods too."]}, "structures": [{"species": "Hf(MeCp)(NMe2)", "spin": "singlet", "⟨S²⟩_in_ωB97M-V": 0.32, "spins_relaxed": ["singlet", "triplet"], "electronic_energies_of_other_low_spins_over_this_one_eV": {"triplet": {"ωB97M-V": 0.31, "PBE0-D3(BJ)": 0.05, "r²SCAN-D4": -0.02, "B2GP-PLYP-D3(BJ)": 0.16}}, "starts_relaxed": {"by the learned potential": 66, "by DFT": 7}, "in_ωB97X-D3(BJ)": {"parts": [{"part": "Hf", "count": 1, "Hirshfeld_charge_e": 0.33, "Hirshfeld_spin": 0.0}, {"part": "MeCp", "count": 1, "distances_Å": {"Hf–C": [2.523, 2.524, 2.537, 2.54, 2.557]}, "Hirshfeld_charge_e": -0.12, "Hirshfeld_spin": 0.0}, {"part": "NMe2", "count": 1, "distances_Å": {"Hf–N": 2.041}, "Hirshfeld_charge_e": -0.22, "Hirshfeld_spin": 0.0}], "angles_degrees": {"MeCp–Hf–N": [180]}, "zero_point_energy_eV": 5.268, "atoms_Å": "Hf 0.000 0.000 0.000; C -2.032 1.513 -0.127; C -2.441 0.283 -0.704; C -2.874 0.069 -2.128; C -2.422 -0.693 0.324; C -2.007 -0.071 1.530; C -1.766 1.298 1.250; H -1.951 2.463 -0.657; H -2.665 -0.960 -2.458; H -3.957 0.242 -2.234; H -2.356 0.758 -2.812; H -2.692 -1.743 0.203; H -1.906 -0.556 2.501; H -1.447 2.054 1.968; C 3.027 -0.418 0.561; N 1.955 -0.411 -0.419; C 2.451 -0.735 -1.745; H 3.812 0.323 0.311; H 2.646 -0.171 1.565; H 3.514 -1.412 0.625; H 3.214 -0.006 -2.084; H 1.635 -0.728 -2.486; H 2.916 -1.741 -1.772"}}, {"species": "Hf(MeCp)(NMe2)⁺", "spin": "doublet", "⟨S²⟩_in_ωB97M-V": 0.75, "starts_relaxed": {"by the learned potential": 22, "by DFT": 3}, "in_ωB97X-D3(BJ)": {"parts": [{"part": "Hf", "count": 1, "Hirshfeld_charge_e": 0.7, "Hirshfeld_spin": 0.86}, {"part": "MeCp", "count": 1, "distances_Å": {"Hf–C": [2.421, 2.43, 2.431, 2.432, 2.456]}, "Hirshfeld_charge_e": 0.21, "Hirshfeld_spin": 0.11}, {"part": "NMe2", "count": 1, "distances_Å": {"Hf–N": 1.959}, "Hirshfeld_charge_e": 0.09, "Hirshfeld_spin": 0.03}], "angles_degrees": {"MeCp–Hf–N": [114]}, "zero_point_energy_eV": 5.315, "atoms_Å": "Hf 0.000 0.000 0.000; C -1.622 -1.693 -0.635; C -1.751 -1.539 0.771; C -1.515 -2.585 1.822; C -2.203 -0.208 1.007; C -2.380 0.436 -0.249; C -2.005 -0.476 -1.270; H -1.292 -2.597 -1.148; H -1.155 -2.139 2.760; H -2.462 -3.104 2.041; H -0.790 -3.340 1.492; H -2.418 0.219 1.988; H -2.727 1.461 -0.402; H -2.039 -0.298 -2.345; C 1.661 -2.834 -0.119; N 1.346 -1.423 -0.022; C 2.519 -0.562 0.133; H 2.146 -3.196 0.804; H 0.741 -3.410 -0.278; H 2.340 -3.029 -0.966; H 3.078 -0.760 1.063; H 2.229 0.528 0.207; H 3.204 -0.609 -0.731"}}, {"species": "Hf(MeCp)(NMe2)⁻", "spin": "doublet", "⟨S²⟩_in_ωB97M-V": 0.76, "spins_relaxed": ["doublet", "quartet"], "electronic_energies_of_other_low_spins_over_this_one_eV": {"quartet": {"ωB97M-V": 0.66, "PBE0-D3(BJ)": 0.3, "r²SCAN-D4": 0.23, "B2GP-PLYP-D3(BJ)": 0.55}}, "starts_relaxed": {"by the learned potential": 44, "by DFT": 6}, "in_ωB97X-D3(BJ)": {"parts": [{"part": "Hf", "count": 1, "Hirshfeld_charge_e": 0.05, "Hirshfeld_spin": 0.78}, {"part": "MeCp", "count": 1, "distances_Å": {"Hf–C": [2.474, 2.483, 2.556, 2.573, 2.625]}, "Hirshfeld_charge_e": -0.58, "Hirshfeld_spin": 0.22}, {"part": "NMe2", "count": 1, "distances_Å": {"Hf–N": 2.093}, "Hirshfeld_charge_e": -0.47, "Hirshfeld_spin": 0.0}], "angles_degrees": {"MeCp–Hf–N": [174]}, "zero_point_energy_eV": 5.193, "atoms_Å": "Hf 0.000 0.000 0.000; C -2.038 1.541 -0.044; C -2.535 0.335 -0.594; C -3.067 0.153 -1.989; C -2.453 -0.663 0.402; C -1.909 -0.083 1.586; C -1.651 1.296 1.309; H -1.972 2.492 -0.573; H -2.927 -0.884 -2.329; H -4.146 0.391 -2.037; H -2.539 0.810 -2.698; H -2.750 -1.705 0.272; H -1.772 -0.587 2.542; H -1.290 2.041 2.017; C 3.049 -0.354 0.726; N 2.036 -0.381 -0.298; C 2.601 -0.709 -1.584; H 3.840 0.404 0.517; H 2.605 -0.104 1.704; H 3.565 -1.336 0.838; H 3.369 0.031 -1.907; H 1.817 -0.729 -2.359; H 3.094 -1.709 -1.586"}}], "notes_on_the_results": {"doubts": ["The methods disagree on the spin of Hf(MeCp)(NMe2): the triplet is lower in r²SCAN-D4, by up to 0.02 eV. The relaxed Hf(MeCp)(NMe2) is taken as the singlet in every method.", "In ωB97M-V, Hf(MeCp)(NMe2) is a mixture of spins (⟨S²⟩ is 0.32, against 0.00 for a pure singlet), and no energy is corrected for that.", "In the reference determinant of B2GP-PLYP-D3(BJ), Hf(MeCp)(NMe2)⁻ is a mixture of spins (⟨S²⟩ is 0.96, against 0.75 for a pure doublet), which makes B2GP-PLYP-D3(BJ) less sure.", "The methods disagree on the spin of MeCp⁺: the singlet is lower in ωB97M-V, by up to 0.04 eV. The relaxed MeCp⁺ is taken as the triplet in every method.", "In the reference determinant of B2GP-PLYP-D3(BJ), Hf(MeCp) is a mixture of spins (⟨S²⟩ is 1.13, against 0.75 for a pure doublet), which makes B2GP-PLYP-D3(BJ) less sure.", "The methods disagree on the spin of Hf(MeCp)⁺: the triplet is lower in PBE0-D3(BJ) and r²SCAN-D4, by up to 0.07 eV. The relaxed Hf(MeCp)⁺ is taken as the singlet in every method.", "In ωB97M-V, Hf(MeCp)⁺ is a mixture of spins (⟨S²⟩ is 0.60, against 0.00 for a pure singlet), and no energy is corrected for that.", "The singlet of Hf(MeCp)⁻ lies too close to its triplet to be sure of its spin.", "In the reference determinant of B2GP-PLYP-D3(BJ), Hf(MeCp)⁻ is a mixture of spins (⟨S²⟩ is 2.36, against 2.00 for a pure triplet), which makes B2GP-PLYP-D3(BJ) less sure.", "In the reference determinant of B2GP-PLYP-D3(BJ), Hf(MeCp)(NMe2)⁻ at the neutral's structure is a mixture of spins (⟨S²⟩ is 1.05, against 0.75 for a pure doublet), which makes B2GP-PLYP-D3(BJ) less sure.", "In ωB97M-V, Hf(MeCp)(NMe2) at the anion's structure is a mixture of spins (⟨S²⟩ is 0.41, against 0.00 for a pure singlet), and no energy is corrected for that."]}, "run_times": ["search over shapes, conformers and spins, with the learned potential OrbMol-v2, 2 runs (14 to 23 atoms): 35 to 140 s each on 4 vCPUs (AMD EPYC, Intel Xeon).", "ωB97X-D3(BJ) relaxations of a neutral species, with its vibrations, and its single points in four functionals and with spin–orbit coupling, and its ions at that structure, its Hartree–Fock orbitals and its dipole in small fields, in PySCF (23 atoms): 4,878 s on 16 vCPUs (AMD EPYC).", "search over the ions' shapes, conformers and spins, with the learned potential OrbMol-v2, 5 runs (9 to 23 atoms): 39 to 154 s each on 4 vCPUs (AMD EPYC).", "ωB97X-D3(BJ) relaxations of a cation, with its vibrations, and its single points in four functionals and with spin–orbit coupling, in PySCF (23 atoms): 2,297 s on 16 vCPUs (AMD EPYC).", "ωB97X-D3(BJ) relaxations of an anion, with its vibrations, and its single points in four functionals and with spin–orbit coupling, in PySCF (23 atoms): 3,482 s on 16 vCPUs (AMD EPYC).", "ωB97X-D3(BJ) relaxations of a neutral species, with its vibrations, and its single points in four functionals and with spin–orbit coupling, and its ions at that structure, its Hartree–Fock orbitals and its dipole in small fields, in PySCF, 3 runs (9 to 13 atoms): 333 to 1,559 s each on 4 vCPUs (AMD EPYC).", "ωB97X-D3(BJ) relaxations of a cation, with its vibrations, and its single points in four functionals and with spin–orbit coupling, in PySCF, 3 runs (9 to 13 atoms): 185 to 953 s each on 4 vCPUs (AMD EPYC, Intel Xeon).", "ωB97X-D3(BJ) relaxations of an anion, in PySCF (10 atoms): 1,849 s on 4 vCPUs (AMD EPYC).", "ωB97X-D3(BJ) relaxations of an anion, with its vibrations, and its single points in four functionals and with spin–orbit coupling, in PySCF, 2 runs (9 to 13 atoms): 236 to 534 s each on 4 vCPUs (AMD EPYC).", "ωB97X-D3(BJ) relaxations of a neutral species, with its vibrations, and its single points in four functionals and with spin–orbit coupling, and its ions at that structure, its Hartree–Fock orbitals and its dipole in small fields, in PySCF (14 atoms): 1,858 s on 8 vCPUs (Intel Xeon).", "ωB97X-D3(BJ) relaxations of a cation, with its vibrations, and its single points in four functionals and with spin–orbit coupling, in PySCF (14 atoms): 978 s on 8 vCPUs (AMD EPYC).", "ωB97X-D3(BJ) relaxations of an anion, with its vibrations, and its single points in four functionals and with spin–orbit coupling, in PySCF (14 atoms): 1,676 s on 8 vCPUs (AMD EPYC).", "a repeat of two charges' ωB97M-V single points, for the orbital between them, in PySCF, 3 runs (23 atoms): 277 to 543 s each on 16 vCPUs (AMD EPYC)."]}